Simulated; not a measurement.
{"formula": "MgWTe3O12", "space_group": "P2", "property": "spin–orbit splittings at the band edges", "method": {"name": "r²SCAN with spin–orbit coupling", "program": "dft", "known_error": "In our tests on 11 semiconductors with no atom heavier than tellurium, r²SCAN's split-off energies were typically 5% under the measured ones (in Carrier and Wei, arXiv:cond-mat/0403409), while its gaps are usually too narrow, and its spin splittings have had only one test against measurement (Sakano et al., arXiv:1205.3005)."}, "notes": ["The bands, and so the gap, were made self-consistent with spin–orbit coupling, with no atom moved.", "Coordinates of k are in the reciprocal axes of the conventional cell.", "The remaining notes are on the crystal's structure and ground state.", "The gap in r²SCAN is typically 20 to 30% too narrow, by our tests."], "caution": "The crystal's structure or ground state is in some doubt; see the notes after the results.", "values": {"r²SCAN_gap_without_the_coupling_eV": 1.67, "r²SCAN_gap_with_the_coupling_eV": 1.65, "valence_top_at": "near k = (0.17, 0.5, 0.24)", "conduction_bottom_at": "near k = (0, 0.04, 0)", "valence_spin_splitting_meV": 12, "conduction_spin_splitting_meV": 12, "conduction_spin_splitting_coefficient_α_eV_Å": 0.19}, "structure": {"cell": {"a": 5.155, "b": 8.634, "c": 5.193, "beta": 92.36}, "sites": [["Mg", "1a", 0, -0.0049, 0], ["W", "1c", 0.5, 0.6981, 0], ["Te", "1a", 0, 0.3967, 0], ["Te", "1b", 0, 0.2139, 0.5], ["Te", "1d", 0.5, 0.8968, 0.5], ["O", "2e", 0.1889, 0.3797, 0.6889], ["O", "2e", 0.1889, 0.0603, 0.6823], ["O", "2e", 0.2059, 0.2313, 0.1878], ["O", "2e", 0.2538, 0.5462, 0.1042], ["O", "2e", 0.2803, 0.8558, 0.1512], ["O", "2e", 0.3141, 0.731, 0.6826]], "relaxed_in": "r²SCAN", "starting_structure": "a calculated one from the Materials Project"}, "ground_state": {"method": "r²SCAN", "program": "dft", "energy_above_hull_meV_per_atom": 123, "magnetic_order": "none"}, "notes_on_the_results": {"notes": ["Without the coupling, neither edge is a threefold level that lies clear of the other bands, so no split-off energy is given.", "Spins at the valence edge: the band's two branches lie 12 meV apart, with their spins along [1 0 −2]. The edge is a valley away from the k-points at which time reversal makes them meet, so it has no linear coefficient.", "Spins at the conduction edge: the band's two branches lie 12 meV apart. The edge lies 0.030 Å⁻¹ from Γ, where time reversal makes them meet, and 1.4 meV lower than the band there. Near Γ they part by 2αk, with a linear coefficient α of 0.19 eV Å along [0 1 0], 0.11 along [1 0 3], and 0.07 at right angles to both. The spins point towards the point or away from it, in a radial pattern, one way where k lies along [0 1 0] and the other way where it lies across that. Their component along any one axis makes up at most 70% of their squared length, with each direction of k weighted by its splitting squared. Rashba's pattern makes up 0% of the spins' squared length, with the same weights.", "The remaining notes are on the crystal's structure and ground state.", "Another structure of this formula, one from the Materials Project in space group P2 too but with its atoms arranged differently, lies 11 meV per atom below the crystal."]}, "run_times": {"this_property": ["r²SCAN+SOC single point with band energies (17 atoms, 48 k-points, with a search for the band edges over many further k-points): 54 s on 16 vCPUs (AMD EPYC)."]}}